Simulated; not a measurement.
{"material": "amorphous Hf₇₉Zr₁₅Ba₆ oxide", "family": "optical oxide films and glasses", "design": {"base": "Hf", "second": "Ba", "second_percent": 6, "third": "Zr", "third_percent": 15, "fourth": null, "fourth_percent": 0}, "nominal_atomic_percent": {"Ba": 2.04, "Hf": 26.87, "O": 65.99, "Zr": 5.1}, "method": "One cell of this glass, which learned potentials quenched from the melt and DFT then relaxed. One cell's values scatter about the glass's. Springs kept the hot anions from pairing. So fast a quench leaves more disorder than a real glass has, and the composition may really crystallise or unmix. VASP then calculated the cells in r²SCAN+rVV10 at one k-point, without spin. A cell counts as relaxed if no force is over 0.15 eV/Å. A learned potential proposes how the ions follow a strain or a field, and directions in which it slides are pinned. That can leave one cell's modulus a fifth too high. The moduli are Voigt's averages, an upper bound. Neighbours are counted within 1.32 times the cation's usual distance to its three nearest anions, and their means are over the cations. The mean bond length averages each kind of bond's median. The formation energy is from the elements' crystals and molecules, whose runs had their own cutoff and k-meshes, with no correction. The electrons' responses are plain r²SCAN's. The spectrum is of independent electrons on a finer mesh, with the empty bands raised by HSE06's shift. Tauc's line is fitted where α is 30,000 to 200,000 per cm, and no gap is given where it ends well below the cells' lowest transitions. The index is at 633 nm, from ε∞ in a finite field, with that spectrum's dispersion.", "check_against_measurements": {"summary": "Against measurements on dense films and bulk glasses of oxides and oxynitrides, this method's mean error, and its root-mean-square error in a change, were: density 1% low and 5% (45 cases); Young's modulus 18% low and 21% (29 cases); index 1% high and 3% (34 cases); dielectric constant κ 3% low and 37% (76 cases); Tauc gap 13% low and 23% (31 cases, and 1 with no value). Over amorphous materials of all sorts, they were 1% high and 2% for 50 bond lengths, and 1% high and 13% for 53 coordination numbers. No formation energy or thermal conductivity was compared.", "properties": {"density": {"bar": "met", "least_change_taken_as_resolved": "12%"}, "Young's modulus": {"bar": "missed, with an error in a change of 21% (23% among films), against a bar of 11% and 64% for predicting no change", "least_change_taken_as_resolved": "26%"}, "refractive index": {"bar": "missed, with an error in a change of 4.1% among films, against a bar of 3.5% and 19% for predicting no change", "least_change_taken_as_resolved": "7%"}, "dielectric constant κ": {"bar": "missed, with an error in a change of 37% (45% among films), against a bar of 15% and 90% for predicting no change", "least_change_taken_as_resolved": "57%"}, "Tauc gap": {"bar": "missed, with an error in a change of 23%, against a bar of 9% and 39% for predicting no change", "least_change_taken_as_resolved": "26%"}, "mean bond length": {"bar": "missed, with an error in a change of 2.7% among films, against a bar of 2% and 22% for predicting no change", "least_change_taken_as_resolved": "4%"}, "mean coordination number": {"bar": "missed, with an error in a change of 13% (15% among films), against a bar of 10% and 69% for predicting no change", "least_change_taken_as_resolved": "17%"}}}, "atoms_in_the_cell": {"Ba": 2, "Hf": 27, "O": 66, "Zr": 5}, "density_g_per_cm3": 8.605, "youngs_modulus_gpa": 108.715, "mean_coordination": 6.353, "mean_bond_length_angstrom": 2.15, "formation_energy_ev_per_atom": -3.691, "static_dielectric_constant": 19.119, "refractive_index": 2.083, "tauc_gap_ev": 5.372, "bulk_modulus_gpa": 115.144, "shear_modulus_gpa": 40.486, "electronic_dielectric_constant": 4.214, "hse06_gap_between_levels_at_gamma_ev": 5.341, "failures": [], "structure_from_the_learned_potential": {"cubic_cell_side_angstrom": 10.874, "positions_angstrom": {"Ba": [[1.175, 10.591, 10.603], [6.498, 10.304, 5.573]], "Hf": [[4.853, 8.711, 8.999], [6.656, 6.048, 3.842], [0.856, 4.302, 8.837], [1.703, 7.315, 7.675], [8.105, 5.375, 9.532], [6.253, 4.125, 1.186], [6.468, 6.64, 7.046], [2.05, 5.951, 4.883], [5.086, 0.657, 1.327], [3.563, 7.647, 1.759], [0.656, 6.803, 10.857], [2.661, 0.044, 4.128], [9.453, 4.372, 5.107], [8.923, 10.079, 2.273], [9.206, 5.603, 1.798], [9.406, 8.587, 8.343], [2.421, 3.506, 0.677], [2.871, 10.509, 7.172], [4.167, 1.894, 9.269], [7.299, 0.418, 9.34], [4.216, 5.541, 9.961], [9.951, 2.73, 0.315], [9.422, 7.576, 5.342], [9.679, 2.272, 7.976], [4.287, 3.11, 3.874], [2.601, 3.225, 6.665], [8.266, 2.194, 3.136]], "O": [[0.579, 4.423, 4.545], [8.375, 0.35, 3.983], [4.548, 3.661, 0.162], [9.692, 4.374, 8.822], [2.478, 2.101, 4.964], [8.215, 8.28, 1.786], [4.456, 9.645, 1.22], [3.262, 1.458, 0.177], [9.852, 3.671, 2.393], [10.124, 0.623, 7.081], [0.266, 2.314, 9.581], [7.75, 3.931, 4.037], [5.85, 1.376, 10.409], [2.78, 3.695, 9.357], [0.221, 8.219, 9.447], [0.068, 6.61, 1.945], [1.878, 6.149, 9.347], [6.903, 4.813, 7.987], [8.548, 3.189, 6.548], [8.962, 10.163, 9.384], [6.015, 5.211, 5.627], [5.687, 2.303, 5.054], [7.155, 7.526, 5.212], [2.559, 9.24, 3.096], [9.161, 1.235, 1.538], [3.987, 10.535, 5.6], [6.442, 2.274, 2.108], [7.202, 5.821, 1.861], [2.716, 7.443, 6.018], [6.837, 10.452, 1.748], [2.77, 8.921, 8.452], [0.762, 0.617, 3.587], [2.568, 6.677, 3.157], [1.837, 8.191, 0.836], [9.431, 6.428, 10.759], [4.033, 1.144, 2.999], [7.966, 7.177, 8.514], [6.984, 1.312, 7.614], [0.578, 4.531, 0.091], [9.027, 5.851, 6.309], [5.443, 7.529, 2.714], [8.867, 6.147, 3.775], [5.256, 4.608, 2.914], [2.6, 3.538, 2.657], [8.626, 1.914, 9.737], [0.871, 2.227, 1.306], [2.576, 1.438, 7.891], [0.575, 3.089, 7.174], [3.017, 5.672, 0.726], [6.207, 5.39, 10.394], [4.669, 7.485, 10.766], [5.929, 8.621, 7.385], [8.302, 4.068, 0.428], [10.758, 7.674, 7.018], [1.363, 10.334, 5.8], [1.771, 5.216, 7.075], [3.45, 4.413, 5.197], [4.576, 3.103, 7.595], [9.938, 2.227, 4.552], [0.383, 7.155, 4.557], [4.695, 6.632, 8.281], [6.438, 9.424, 10.058], [8.953, 9.292, 6.426], [9.931, 9.215, 3.939], [4.505, 10.795, 8.6], [10.666, 9.593, 1.525]], "Zr": [[0.782, 2.687, 3.348], [6.46, 3.259, 6.635], [10.277, 0.105, 5.214], [6.384, 8.542, 1.103], [0.736, 8.303, 2.864]]}}, "structure_relaxed_by_dft": {"cubic_cell_side_angstrom": 10.843, "positions_angstrom": {"Ba": [[1.163, 10.568, 10.557], [6.474, 10.25, 5.534]], "Hf": [[4.836, 8.681, 8.981], [6.634, 6.037, 3.823], [0.845, 4.295, 8.802], [1.701, 7.293, 7.651], [8.077, 5.362, 9.508], [6.227, 4.121, 1.17], [6.462, 6.624, 7.019], [2.048, 5.933, 4.863], [5.073, 0.649, 1.323], [3.562, 7.646, 1.756], [0.679, 6.775, 10.836], [2.657, 0.045, 4.136], [9.426, 4.367, 5.083], [8.904, 10.046, 2.264], [9.182, 5.601, 1.792], [9.389, 8.56, 8.334], [2.402, 3.486, 0.668], [2.87, 10.473, 7.161], [4.156, 1.895, 9.238], [7.276, 0.413, 9.312], [4.181, 5.524, 9.921], [9.91, 2.723, 0.316], [9.395, 7.562, 5.328], [9.642, 2.266, 7.955], [4.275, 3.096, 3.848], [2.595, 3.221, 6.645], [8.221, 2.183, 3.135]], "O": [[0.585, 4.41, 4.535], [8.348, 0.349, 3.98], [4.529, 3.658, 0.134], [9.654, 4.338, 8.806], [2.467, 2.094, 4.938], [8.221, 8.233, 1.769], [4.443, 9.608, 1.204], [3.263, 1.458, 0.189], [9.812, 3.666, 2.391], [10.109, 0.613, 7.08], [0.261, 2.298, 9.553], [7.714, 3.934, 4.015], [5.84, 1.378, 10.379], [2.752, 3.669, 9.323], [0.246, 8.182, 9.411], [0.072, 6.594, 1.945], [1.897, 6.121, 9.316], [6.885, 4.795, 7.964], [8.523, 3.174, 6.516], [8.949, 10.135, 9.386], [5.995, 5.204, 5.605], [5.681, 2.285, 5.022], [7.138, 7.521, 5.187], [2.571, 9.221, 3.088], [9.115, 1.232, 1.538], [3.989, 10.519, 5.594], [6.394, 2.266, 2.105], [7.177, 5.813, 1.848], [2.716, 7.439, 5.994], [6.824, 10.406, 1.751], [2.766, 8.888, 8.438], [0.752, 0.605, 3.583], [2.543, 6.677, 3.141], [1.838, 8.177, 0.831], [9.422, 6.404, 10.713], [4.011, 1.124, 2.988], [7.943, 7.162, 8.498], [6.962, 1.303, 7.588], [0.566, 4.51, 0.087], [8.962, 5.834, 6.298], [5.432, 7.514, 2.719], [8.851, 6.132, 3.767], [5.232, 4.606, 2.895], [2.599, 3.522, 2.643], [8.586, 1.912, 9.712], [0.857, 2.214, 1.305], [2.574, 1.44, 7.864], [0.567, 3.082, 7.148], [2.977, 5.65, 0.72], [6.189, 5.394, 10.367], [4.647, 7.455, 10.733], [5.923, 8.604, 7.37], [8.269, 4.058, 0.43], [10.716, 7.633, 6.997], [1.359, 10.305, 5.801], [1.763, 5.209, 7.043], [3.447, 4.395, 5.18], [4.566, 3.108, 7.579], [9.9, 2.228, 4.542], [0.388, 7.134, 4.552], [4.682, 6.609, 8.251], [6.427, 9.392, 10.036], [8.932, 9.274, 6.426], [9.892, 9.179, 3.93], [4.492, 10.758, 8.594], [10.646, 9.575, 1.518]], "Zr": [[0.775, 2.67, 3.345], [6.445, 3.254, 6.608], [10.239, 0.105, 5.209], [6.381, 8.494, 1.093], [0.75, 8.277, 2.865]]}}, "run_times": ["melt and quench on the learned potential PET-MAD-S 1.6 (with VASP's single points, to correct its pressure), 6 runs (100 atoms): 5,580 to 8,478 s each on 4 vCPUs (AMD EPYC, Intel Xeon).", "r²SCAN+rVV10 relaxation in VASP, 6 runs (100 atoms): 361 to 702 s each on 16 vCPUs (AMD EPYC, Intel Xeon).", "r²SCAN response to a field in VASP, 4 runs (100 atoms): 1,710 to 2,847 s each on 16 vCPUs (AMD EPYC).", "r²SCAN+rVV10 force constants in VASP, 4 runs (100 atoms): 523 to 1,090 s each on 16 vCPUs (AMD EPYC).", "r²SCAN+rVV10 elastic constants in VASP, 4 runs (100 atoms): 987 to 1,165 s each on 16 vCPUs (AMD EPYC).", "HSE06 levels in VASP, 4 runs (100 atoms): 317 to 374 s each on 16 vCPUs (AMD EPYC).", "r²SCAN optical spectrum in VASP, 4 runs (100 atoms): 516 to 1,003 s each on 16 vCPUs (AMD EPYC, Intel Xeon).", "r²SCAN+rVV10 elastic constants in VASP, with no result, 2 runs: 1,233 to 1,470 s each on 16 vCPUs (AMD EPYC)."]}